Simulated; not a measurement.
{"formula": "CrPt5Sb", "space_group": "P4/mmm", "property": "plasma frequency and Fermi velocity", "method": {"name": "r²SCAN", "program": "The DFT code and BoltzTraP2 26.3.1", "known_error": "In our tests on 28 metals, its plasma frequencies missed the measured ones by 13% in the median and were mostly too high, most of all in the magnets Fe and FeSn, at 1.7 and 2.6 times the measured."}, "notes": ["BoltzTraP2 interpolated the bands from 14674 irreducible k-points. The sums over the Fermi surface are at 300 K, without spin–orbit coupling. The plasma frequency is Drude's, unscreened. All electrons are taken to have one mean free path λ, which isn't calculated. Correlations that make electrons heavier are left out.", "These are the figures of the magnetic order that is given, and can change much with that order.", "The remaining notes are on the crystal's structure and ground state.", "r²SCAN can give a metal moments that are too large, or that the real one lacks, and can choose the wrong order."], "structure": {"cell": {"a": 3.921, "c": 7.638}, "sites": [["Cr", "1a", 0, 0, 0], ["Pt", "1c", 0.5, 0.5, 0], ["Pt", "4i", 0, 0.5, 0.2569], ["Sb", "1d", 0.5, 0.5, 0.5]], "relaxed_in": "r²SCAN", "starting_structure": "a calculated one from the Alexandria database"}, "values": {"plasma_frequency_eV": 4.41, "rms_fermi_velocity_1e5_m_per_s": 3.76, "resistivity_times_mean_free_path_1e-16_ohm_m2": 12.8, "lowest_plasma_frequency_eV": 3.94, "highest_plasma_frequency_eV": 4.62, "resistivity_times_mean_free_path_along_best_axis_1e-16_ohm_m2": 11.5, "resistivity_times_mean_free_path_along_worst_axis_1e-16_ohm_m2": 16.9, "spin_polarisation_of_current_percent": 36}, "ground_state": {"method": "r²SCAN", "program": "dft", "energy_above_hull_meV_per_atom": 0, "magnetic_order": "ferromagnetic"}, "notes_on_the_results": {"notes": ["The plasma frequency is 4.62 eV in the ab plane and 3.94 along c, with a root mean square of 4.41.", "The resistivity times λ is 11.5 × 10⁻¹⁶ Ω m² in the ab plane and 16.9 along c, with a harmonic mean of 12.8.", "The mean plasma frequency is 3.63 eV for the majority spin and 2.50 eV for the minority spin, which add in squares. In these sums the two spins have 0.77 and 0.11 states per eV and atom, with root-mean-square velocities of 3.32 and 5.96 × 10⁵ m/s. With one relaxation time, the current's spin polarisation is 36%, in favour of the majority spin."]}, "run_times": {"this_property": ["r²SCAN single point with band energies, 52 runs (7 atoms, 784 k-points, spin-polarised): from 12 s (bands at 72 k-points) to 32 s (bands at 540 k-points) on 16 vCPUs, summing to 18 min.", "BoltzTraP2, band interpolation and Boltzmann transport, 5 runs (7 atoms): from 7 s (14 bands, 72 irreducible k-points) to 67 s (14 bands, 2,700 irreducible k-points) on 4 vCPUs (AMD EPYC), summing to 2.0 min.", "BoltzTraP2, band interpolation and Boltzmann transport, 2 runs (7 atoms, 14 bands): 6.2 min (7,212 irreducible k-points) and 20 min (14,674 irreducible k-points) on 32 vCPUs.", "Together these used 19 vCPU-hours."]}}